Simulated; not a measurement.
{"material": "amorphous Si₀.₇Sr₀.₃O₁.₇ on 4H-SiC", "family": "amorphous insulators on GaN and silicon carbide", "design": {"channel": "4H-SiC", "host": "Si", "guest": "Sr", "share": 0.3, "nitrogen": 0}, "what": "one periodic stack of amorphous Si₀.₇Sr₀.₃O₁.₇ and 4H-SiC(0001), with two interfaces", "formula": "Sr12C120H24O80Si148", "method": "Quenched from the melt with the learned potential PET-MAD, and partly relaxed in r²SCAN with the channel's inner planes held. The barriers use this stack's line-up, HSE06 edges for the channel, and dielectric-dependent PBE0 edges for the vibrating glass. The channel is two mirrored halves, whose backs are capped with hydrogen and face each other across a gap.", "check_against_measurements": {"summary": "Barriers for holes were compared with 18 photoemission values from three groups, mostly of simple oxides on GaN. A change of insulator within one group's values was 0.63 eV off, against 1.03 eV for predicting no change, but among the metal oxides alone it was hardly better than predicting no change. Barriers for electrons failed the same check (1.6 eV off, no better than no change), and oxynitrides, the interface's own dipole and the other properties are unchecked.", "properties": {"barrier for holes": {"bar": "missed, with an error in a change of 0.63 eV, where 0.5 was allowed and predicting no change gives 1.03", "least_change_taken_as_resolved": "0.65 eV"}}, "failed": {"barrier for electrons": "an error in a change of 1.63 eV, against a bar of 0.50 and 1.60 for predicting no change"}}, "known_limit": "Against 12 measured cases on GaN and SiC, ten of this method's conduction edges were within about 0.8 eV, as often high as low. MgO's was about 3 eV too low, and that of an oxide of Al and Ti 1.5 eV too high. So a change in the barrier for electrons between insulators was no better than predicting none.", "caveats": ["By our own rule, a cell is partly crystallised if its cations' strongest Bragg peak is over half a perfect crystal's. Glassy ones have 0.15 to 0.4 of it, and some lie between.", "The hybrid's gaps of these glasses can miss those of real films by about 2 eV either way. Silica's is 9.9 eV against a measured 8.9 (Afanas'ev and Stesmans, 2000), and MgO's barriers on GaN are 2.3 eV for holes and 0.1 for electrons, against a measured 1.2 and 2.8 (Supardan and colleagues, 2019)."], "against_photoemission": "This very pair wasn't compared. In the check's SiO₂ on 4H-SiC, the insulator's conduction edge over the channel's valence edge is 0.13 eV above one group's measured value, and the barrier for holes is 0.88 eV above one group's measured value. This design may miss by another amount.", "quench_ps": 13.8, "partly_crystallised": false, "strongest_bragg_peak_of_the_cations": 0.203, "barriers_ev": {"electrons": 2.384, "holes": 2.403}, "r2scan_gap_at_one_k_point_ev": 3.106, "largest_force_left_ev_angstrom": 0.102, "structure_from_learned_potential": {"lattice_angstrom": [[9.228, 5.328, 0.0], [-9.228, 5.328, 0.0], [0.0, 0.0, 48.534]], "sites_fractional": [["Si", 0.9957, 0.5051, 0.5659], ["Si", 0.1669, 0.8342, 0.5611], ["Si", 0.9978, 0.0022, 0.5643], ["Si", 0.17, 0.3361, 0.5682], ["Si", 0.334, 0.6667, 0.5673], ["Si", 0.3312, 0.1641, 0.5628], ["Si", 0.5056, 0.498, 0.567], ["Si", 0.6679, 0.8359, 0.563], ["Si", 0.4992, 0.9995, 0.5629], ["Si", 0.6635, 0.3307, 0.5641], ["Si", 0.8377, 0.6729, 0.5633], ["Si", 0.8342, 0.1666, 0.5642], ["C", 0.1658, 0.6648, 0.552], ["C", 0.3349, 0.0009, 0.5495], ["C", 0.1656, 0.1683, 0.5525], ["C", 0.3378, 0.5008, 0.5539], ["C", 0.4991, 0.8327, 0.5518], ["C", 0.4982, 0.3318, 0.5516], ["C", 0.6671, 0.6671, 0.5523], ["C", 0.8339, 0.0016, 0.5502], ["C", 0.6674, 0.1665, 0.5517], ["C", 0.8303, 0.5007, 0.5517], ["C", 0.0014, 0.8381, 0.5505], ["C", 0.0015, 0.338, 0.5539], ["Si", 0.1665, 0.6653, 0.5129], ["Si", 0.3338, 0.0003, 0.5115], ["Si", 0.1662, 0.1674, 0.5131], ["Si", 0.3342, 0.5, 0.5141], ["Si", 0.4993, 0.8327, 0.5128], ["Si", 0.4994, 0.3335, 0.5127], ["Si", 0.666, 0.6661, 0.5129], ["Si", 0.8336, 0.0004, 0.5121], ["Si", 0.6669, 0.1666, 0.5126], ["Si", 0.833, 0.5, 0.5127], ["Si", 1.0, 0.8345, 0.512], ["Si", 0.0009, 0.3348, 0.5137], ["C", 0.1667, 0.5, 0.4999], ["C", 0.3333, 0.8333, 0.4999], ["C", 0.1667, 1.0, 0.4999], ["C", 0.3333, 0.3333, 0.4999], ["C", 0.5, 0.6667, 0.4999], ["C", 0.5, 0.1667, 0.4999], ["C", 0.6667, 0.5, 0.4999], ["C", 0.8333, 0.8333, 0.4999], ["C", 0.6667, 1.0, 0.4999], ["C", 0.8333, 0.3333, 0.4999], ["C", 0.0, 0.6667, 0.4999], ["C", 0.0, 0.1667, 0.4999], ["Si", 0.1667, 0.5, 0.4609], ["Si", 0.3333, 0.8333, 0.4609], ["Si", 0.1667, 1.0, 0.4609], ["Si", 0.3333, 0.3333, 0.4609], ["Si", 0.5, 0.6667, 0.4609], ["Si", 0.5, 0.1667, 0.4609], ["Si", 0.6667, 0.5, 0.4609], ["Si", 0.8333, 0.8333, 0.4609], ["Si", 0.6667, 1.0, 0.4609], ["Si", 0.8333, 0.3333, 0.4609], ["Si", 0.0, 0.6667, 0.4609], ["Si", 0.0, 0.1667, 0.4609], ["C", 0.1667, 0.6667, 0.4479], ["C", 0.3333, 0.0, 0.4479], ["C", 0.1667, 0.1667, 0.4479], ["C", 0.3333, 0.5, 0.4479], ["C", 0.5, 0.8333, 0.4479], ["C", 0.5, 0.3333, 0.4479], ["C", 0.6667, 0.6667, 0.4479], ["C", 0.8333, 0.0, 0.4479], ["C", 0.6667, 0.1667, 0.4479], ["C", 0.8333, 0.5, 0.4479], ["C", 0.0, 0.8333, 0.4479], ["C", 0.0, 0.3333, 0.4479], ["Si", 0.1667, 0.6667, 0.409], ["Si", 0.3333, 0.0, 0.409], ["Si", 0.1667, 0.1667, 0.409], ["Si", 0.3333, 0.5, 0.409], ["Si", 0.5, 0.8333, 0.409], ["Si", 0.5, 0.3333, 0.409], ["Si", 0.6667, 0.6667, 0.409], ["Si", 0.8333, 0.0, 0.409], ["Si", 0.6667, 0.1667, 0.409], ["Si", 0.8333, 0.5, 0.409], ["Si", 0.0, 0.8333, 0.409], ["Si", 0.0, 0.3333, 0.409], ["C", 1.0, 0.5, 0.3961], ["C", 0.1667, 0.8333, 0.3961], ["C", 0.0, 0.0, 0.3961], ["C", 0.1667, 0.3333, 0.3961], ["C", 0.3333, 0.6667, 0.3961], ["C", 0.3333, 0.1667, 0.3961], ["C", 0.5, 0.5, 0.3961], ["C", 0.6667, 0.8333, 0.3961], ["C", 0.5, 1.0, 0.3961], ["C", 0.6667, 0.3333, 0.3961], ["C", 0.8333, 0.6667, 0.3961], ["C", 0.8333, 0.1667, 0.3961], ["Si", 1.0, 0.5, 0.3571], ["Si", 0.1667, 0.8333, 0.3571], ["Si", 0.0, 0.0, 0.3571], ["Si", 0.1667, 0.3333, 0.3571], ["Si", 0.3333, 0.6667, 0.3571], ["Si", 0.3333, 0.1667, 0.3571], ["Si", 0.5, 0.5, 0.3571], ["Si", 0.6667, 0.8333, 0.3571], ["Si", 0.5, 1.0, 0.3571], ["Si", 0.6667, 0.3333, 0.3571], ["Si", 0.8333, 0.6667, 0.3571], ["Si", 0.8333, 0.1667, 0.3571], ["C", 0.1667, 0.6667, 0.3441], ["C", 0.3333, 0.0, 0.3441], ["C", 0.1667, 0.1667, 0.3441], ["C", 0.3333, 0.5, 0.3441], ["C", 0.5, 0.8333, 0.3441], ["C", 0.5, 0.3333, 0.3441], ["C", 0.6667, 0.6667, 0.3441], ["C", 0.8333, 0.0, 0.3441], ["C", 0.6667, 0.1667, 0.3441], ["C", 0.8333, 0.5, 0.3441], ["C", 0.0, 0.8333, 0.3441], ["C", 0.0, 0.3333, 0.3441], ["H", 0.1667, 0.6667, 0.3221], ["H", 0.3333, 0.0, 0.3221], ["H", 0.1667, 0.1667, 0.3221], ["H", 0.3333, 0.5, 0.3221], ["H", 0.5, 0.8333, 0.3221], ["H", 0.5, 0.3333, 0.3221], ["H", 0.6667, 0.6667, 0.3221], ["H", 0.8333, 0.0, 0.3221], ["H", 0.6667, 0.1667, 0.3221], ["H", 0.8333, 0.5, 0.3221], ["H", 0.0, 0.8333, 0.3221], ["H", 0.0, 0.3333, 0.3221], ["Si", 0.0009, 0.5024, 0.9996], ["Si", 0.1639, 0.831, 0.9998], ["Si", 0.9961, 0.0042, 0.9992], ["Si", 0.1726, 0.3303, 0.9987], ["Si", 0.3322, 0.6636, 1.0], ["Si", 0.3295, 0.1619, 0.0025], ["Si", 0.5019, 0.5052, 0.0026], ["Si", 0.6648, 0.8421, 0.9987], ["Si", 0.4975, 0.9978, 1.0], ["Si", 0.6626, 0.3371, 0.999], ["Si", 0.8322, 0.6735, 0.0008], ["Si", 0.8333, 0.1708, 0.9992], ["C", 0.1663, 0.6668, 0.0129], ["C", 0.331, 0.9961, 0.0131], ["C", 0.1638, 0.1648, 0.0136], ["C", 0.332, 0.4985, 0.0132], ["C", 0.4972, 0.8321, 0.0131], ["C", 0.4979, 0.3338, 0.0134], ["C", 0.6674, 0.6746, 0.0133], ["C", 0.8317, 0.0028, 0.0128], ["C", 0.6638, 0.17, 0.012], ["C", 0.832, 0.5022, 0.0119], ["C", 0.0006, 0.838, 0.0124], ["C", 0.0055, 0.3369, 0.0114], ["Si", 0.1667, 0.6667, 0.0519], ["Si", 0.3328, 0.9986, 0.0521], ["Si", 0.1654, 0.1663, 0.0522], ["Si", 0.3324, 0.4994, 0.0521], ["Si", 0.4998, 0.833, 0.0518], ["Si", 0.5001, 0.3332, 0.0523], ["Si", 0.6671, 0.6691, 0.0521], ["Si", 0.8329, 0.0002, 0.0516], ["Si", 0.6661, 0.1675, 0.0514], ["Si", 0.833, 0.4999, 0.0516], ["Si", 0.0003, 0.8346, 0.0517], ["Si", 0.0016, 0.3341, 0.0512], ["C", 0.1667, 0.5, 0.0647], ["C", 0.3333, 0.8333, 0.0647], ["C", 0.1667, 1.0, 0.0647], ["C", 0.3333, 0.3333, 0.0647], ["C", 0.5, 0.6667, 0.0647], ["C", 0.5, 0.1667, 0.0647], ["C", 0.6667, 0.5, 0.0647], ["C", 0.8333, 0.8333, 0.0647], ["C", 0.6667, 1.0, 0.0647], ["C", 0.8333, 0.3333, 0.0647], ["C", 0.0, 0.6667, 0.0647], ["C", 0.0, 0.1667, 0.0647], ["Si", 0.1667, 0.5, 0.1038], ["Si", 0.3333, 0.8333, 0.1038], ["Si", 0.1667, 1.0, 0.1038], ["Si", 0.3333, 0.3333, 0.1038], ["Si", 0.5, 0.6667, 0.1038], ["Si", 0.5, 0.1667, 0.1038], ["Si", 0.6667, 0.5, 0.1038], ["Si", 0.8333, 0.8333, 0.1038], ["Si", 0.6667, 1.0, 0.1038], ["Si", 0.8333, 0.3333, 0.1038], ["Si", 0.0, 0.6667, 0.1038], ["Si", 0.0, 0.1667, 0.1038], ["C", 0.1667, 0.6667, 0.1168], ["C", 0.3333, 0.0, 0.1168], ["C", 0.1667, 0.1667, 0.1168], ["C", 0.3333, 0.5, 0.1168], ["C", 0.5, 0.8333, 0.1168], ["C", 0.5, 0.3333, 0.1168], ["C", 0.6667, 0.6667, 0.1168], ["C", 0.8333, 0.0, 0.1168], ["C", 0.6667, 0.1667, 0.1168], ["C", 0.8333, 0.5, 0.1168], ["C", 0.0, 0.8333, 0.1168], ["C", 0.0, 0.3333, 0.1168], ["Si", 0.1667, 0.6667, 0.1556], ["Si", 0.3333, 0.0, 0.1556], ["Si", 0.1667, 0.1667, 0.1556], ["Si", 0.3333, 0.5, 0.1556], ["Si", 0.5, 0.8333, 0.1556], ["Si", 0.5, 0.3333, 0.1556], ["Si", 0.6667, 0.6667, 0.1556], ["Si", 0.8333, 0.0, 0.1556], ["Si", 0.6667, 0.1667, 0.1556], ["Si", 0.8333, 0.5, 0.1556], ["Si", 0.0, 0.8333, 0.1556], ["Si", 0.0, 0.3333, 0.1556], ["C", 1.0, 0.5, 0.1685], ["C", 0.1667, 0.8333, 0.1685], ["C", 0.0, 0.0, 0.1685], ["C", 0.1667, 0.3333, 0.1685], ["C", 0.3333, 0.6667, 0.1685], ["C", 0.3333, 0.1667, 0.1685], ["C", 0.5, 0.5, 0.1685], ["C", 0.6667, 0.8333, 0.1685], ["C", 0.5, 1.0, 0.1685], ["C", 0.6667, 0.3333, 0.1685], ["C", 0.8333, 0.6667, 0.1685], ["C", 0.8333, 0.1667, 0.1685], ["Si", 1.0, 0.5, 0.2075], ["Si", 0.1667, 0.8333, 0.2075], ["Si", 0.0, 0.0, 0.2075], ["Si", 0.1667, 0.3333, 0.2075], ["Si", 0.3333, 0.6667, 0.2075], ["Si", 0.3333, 0.1667, 0.2075], ["Si", 0.5, 0.5, 0.2075], ["Si", 0.6667, 0.8333, 0.2075], ["Si", 0.5, 1.0, 0.2075], ["Si", 0.6667, 0.3333, 0.2075], ["Si", 0.8333, 0.6667, 0.2075], ["Si", 0.8333, 0.1667, 0.2075], ["C", 0.1667, 0.6667, 0.2205], ["C", 0.3333, 0.0, 0.2205], ["C", 0.1667, 0.1667, 0.2205], ["C", 0.3333, 0.5, 0.2205], ["C", 0.5, 0.8333, 0.2205], ["C", 0.5, 0.3333, 0.2205], ["C", 0.6667, 0.6667, 0.2205], ["C", 0.8333, 0.0, 0.2205], ["C", 0.6667, 0.1667, 0.2205], ["C", 0.8333, 0.5, 0.2205], ["C", 0.0, 0.8333, 0.2205], ["C", 0.0, 0.3333, 0.2205], ["H", 0.1667, 0.6667, 0.2426], ["H", 0.3333, 0.0, 0.2426], ["H", 0.1667, 0.1667, 0.2426], ["H", 0.3333, 0.5, 0.2426], ["H", 0.5, 0.8333, 0.2426], ["H", 0.5, 0.3333, 0.2426], ["H", 0.6667, 0.6667, 0.2426], ["H", 0.8333, 0.0, 0.2426], ["H", 0.6667, 0.1667, 0.2426], ["H", 0.8333, 0.5, 0.2426], ["H", 0.0, 0.8333, 0.2426], ["H", 0.0, 0.3333, 0.2426], ["Si", 0.6948, 0.2582, 0.759], ["Sr", 0.3692, 0.9903, 0.745], ["O", 0.8816, 0.7942, 0.8502], ["O", 0.7873, 0.9835, 0.6423], ["O", 0.5351, 0.4859, 0.6005], ["O", 0.9947, 0.0179, 0.9654], ["O", 0.5148, 0.5143, 0.9692], ["O", 0.3067, 0.9591, 0.6396], ["O", 0.3249, 0.6433, 0.9668], ["O", 0.2018, 0.8308, 0.6853], ["O", 0.6519, 0.361, 0.9642], ["Si", 0.5805, 0.9353, 0.9448], ["O", 0.1177, 0.9405, 0.8796], ["Sr", 0.5238, 0.0296, 0.8806], ["O", 0.9464, 0.4135, 0.6708], ["O", 0.8331, 0.1771, 0.967], ["Sr", 0.9901, 0.2423, 0.867], ["O", 0.8277, 0.143, 0.5977], ["O", 0.1186, 0.2995, 0.6704], ["O", 0.1648, 0.1065, 0.9241], ["O", 0.1987, 0.2237, 0.8738], ["O", 0.6591, 0.8653, 0.965], ["Si", 0.3375, 0.7957, 0.6878], ["O", 0.4992, 0.3059, 0.6439], ["O", 0.1903, 0.6605, 0.9246], ["Si", 0.3292, 0.6804, 0.7881], ["O", 0.7478, 0.5219, 0.8627], ["Si", 0.0535, 0.867, 0.8499], ["Sr", 0.9099, 0.9978, 0.6846], ["O", 0.6061, 0.6724, 0.8657], ["Sr", 0.6706, 0.9688, 0.7984], ["Sr", 0.5113, 0.8401, 0.6354], ["Si", 0.0661, 0.6167, 0.8231], ["O", 0.8645, 0.6936, 0.5965], ["O", 0.4733, 0.671, 0.7984], ["Si", 0.9778, 0.9023, 0.7554], ["O", 0.6112, 0.2079, 0.7301], ["O", 0.1038, 0.987, 0.826], ["Si", 0.1483, 0.8665, 0.6569], ["Sr", 0.8425, 0.2986, 0.9284], ["O", 0.2455, 0.5613, 0.7631], ["O", 0.4906, 0.9804, 0.9667], ["O", 0.683, 0.3294, 0.8258], ["O", 0.8283, 0.6887, 0.9675], ["O", 0.4255, 0.3297, 0.9313], ["O", 0.6716, 0.6144, 0.817], ["Si", 0.0173, 0.3404, 0.689], ["O", 0.9137, 0.9579, 0.7315], ["O", 0.9745, 0.0035, 0.5984], ["O", 0.3367, 0.6741, 0.6002], ["O", 0.2003, 0.3125, 0.9648], ["Sr", 0.4395, 0.4458, 0.8838], ["O", 0.1739, 0.3332, 0.6011], ["Si", 0.3363, 0.2926, 0.8088], ["O", 0.1803, 0.852, 0.5945], ["Sr", 0.6777, 0.2185, 0.6838], ["Sr", 0.2409, 0.22, 0.6398], ["O", 0.6524, 0.3216, 0.5975], ["O", 0.5428, 0.0476, 0.8299], ["O", 0.9335, 0.9718, 0.7833], ["Sr", 0.1438, 0.4989, 0.6351], ["O", 0.7633, 0.5133, 0.6348], ["O", 0.653, 0.0601, 0.9225], ["O", 0.9801, 0.6198, 0.7962], ["Si", 0.9142, 0.614, 0.6189], ["O", 0.319, 0.1473, 0.9691], ["O", 0.9542, 0.6548, 0.9255], ["O", 0.8846, 0.7239, 0.7581], ["O", 0.1672, 0.2163, 0.7997], ["O", 0.7825, 0.4364, 0.7614], ["O", 0.7938, 0.1897, 0.768], ["O", 0.1482, 0.9723, 0.7548], ["O", 0.0045, 0.5194, 0.9654], ["O", 0.6775, 0.5584, 0.925], ["O", 0.1482, 0.8091, 0.9659], ["O", 0.4747, 0.996, 0.5972], ["Si", 0.2724, 0.2317, 0.9477], ["O", 0.6852, 0.8561, 0.5968], ["Si", 0.228, 0.1079, 0.8884], ["O", 0.048, 0.6157, 0.7435], ["O", 0.319, 0.5096, 0.9166], ["Si", 0.573, 0.4399, 0.948], ["Si", 0.7874, 0.3993, 0.8524], ["O", 0.1169, 0.4403, 0.7167], ["Si", 0.5426, 0.1807, 0.8151], ["O", 0.393, 0.1875, 0.8197], ["Si", 0.3242, 0.9883, 0.6073], ["Si", 0.7232, 0.6531, 0.85], ["Si", 0.0809, 0.6674, 0.9459], ["Si", 0.6042, 0.4044, 0.6205], ["O", 0.3903, 0.1454, 0.8894], ["O", 0.214, 0.62, 0.814], ["O", 0.9136, 0.092, 0.8275], ["Si", 0.1781, 0.5874, 0.7348], ["O", 0.0396, 0.7133, 0.6406], ["O", 0.0862, 0.9727, 0.6591], ["O", 0.4914, 0.9423, 0.6849], ["O", 0.8802, 0.8564, 0.9227], ["O", 0.9797, 0.5261, 0.6001], ["Sr", 0.0038, 0.2085, 0.7494], ["Si", 0.8343, 0.6977, 0.9343], ["Si", 0.9739, 0.0271, 0.932], ["O", 0.9596, 0.4724, 0.8415], ["O", 0.3971, 0.8433, 0.7789], ["Si", 0.0236, 0.0619, 0.8106], ["O", 0.4703, 0.7987, 0.925], ["O", 0.7736, 0.2869, 0.8759], ["Si", 0.8283, 0.0004, 0.6109], ["O", 0.3067, 0.7304, 0.7197], ["O", 0.3852, 0.4303, 0.831], ["O", 0.3263, 0.1361, 0.597], ["O", 0.5564, 0.1812, 0.7815], ["O", 0.9419, 0.1332, 0.9151], ["Si", 0.9204, 0.5967, 0.7647], ["O", 0.109, 0.7549, 0.8429], ["Si", 0.3306, 0.642, 0.9326], ["O", 0.4451, 0.4096, 0.7852], ["O", 0.3202, 0.6791, 0.6651], ["O", 0.8902, 0.1963, 0.704], ["Si", 0.5051, 0.5443, 0.8078]]}, "structure_after_r2scan": {"lattice_angstrom": [[9.228, 5.328, 0.0], [-9.228, 5.328, 0.0], [0.0, 0.0, 48.534]], "sites_fractional": [["Si", 0.9951, 0.503, 0.5657], ["Si", 0.1663, 0.8325, 0.5614], ["Si", 0.9978, 0.0012, 0.5644], ["Si", 0.1698, 0.3344, 0.5681], ["Si", 0.3334, 0.6649, 0.5672], ["Si", 0.3308, 0.1624, 0.5629], ["Si", 0.5055, 0.4973, 0.5668], ["Si", 0.668, 0.8349, 0.5632], ["Si", 0.499, 0.9982, 0.563], ["Si", 0.663, 0.3299, 0.5641], ["Si", 0.8378, 0.6715, 0.5635], ["Si", 0.8337, 0.1657, 0.5644], ["C", 0.1652, 0.6637, 0.552], ["C", 0.3344, 0.9993, 0.5496], ["C", 0.1657, 0.1668, 0.5525], ["C", 0.3374, 0.4997, 0.5539], ["C", 0.4992, 0.8318, 0.552], ["C", 0.4976, 0.3305, 0.5516], ["C", 0.6676, 0.6667, 0.5524], ["C", 0.8338, 0.0009, 0.5503], ["C", 0.667, 0.1657, 0.5519], ["C", 0.83, 0.4996, 0.5516], ["C", 0.0013, 0.8371, 0.5507], ["C", 0.001, 0.3364, 0.5539], ["Si", 0.1663, 0.6651, 0.513], ["Si", 0.3338, 0.0, 0.5117], ["Si", 0.1663, 0.167, 0.5132], ["Si", 0.3343, 0.4997, 0.5141], ["Si", 0.4994, 0.8325, 0.5129], ["Si", 0.4991, 0.3331, 0.5128], ["Si", 0.6662, 0.6661, 0.513], ["Si", 0.8336, 0.0003, 0.5122], ["Si", 0.6668, 0.1664, 0.5127], ["Si", 0.8328, 0.4998, 0.5128], ["Si", 1.0, 0.8345, 0.5122], ["Si", 0.0008, 0.3345, 0.5138], ["C", 0.1667, 0.5, 0.4999], ["C", 0.3333, 0.8333, 0.4999], ["C", 0.1667, 1.0, 0.4999], ["C", 0.3333, 0.3333, 0.4999], ["C", 0.5, 0.6667, 0.4999], ["C", 0.5, 0.1667, 0.4999], ["C", 0.6667, 0.5, 0.4999], ["C", 0.8333, 0.8333, 0.4999], ["C", 0.6667, 1.0, 0.4999], ["C", 0.8333, 0.3333, 0.4999], ["C", 0.0, 0.6667, 0.4999], ["C", 0.0, 0.1667, 0.4999], ["Si", 0.1667, 0.5, 0.4609], ["Si", 0.3333, 0.8333, 0.4609], ["Si", 0.1667, 1.0, 0.4609], ["Si", 0.3333, 0.3333, 0.4609], ["Si", 0.5, 0.6667, 0.4609], ["Si", 0.5, 0.1667, 0.4609], ["Si", 0.6667, 0.5, 0.4609], ["Si", 0.8333, 0.8333, 0.4609], ["Si", 0.6667, 1.0, 0.4609], ["Si", 0.8333, 0.3333, 0.4609], ["Si", 0.0, 0.6667, 0.4609], ["Si", 0.0, 0.1667, 0.4609], ["C", 0.1667, 0.6667, 0.4479], ["C", 0.3333, 0.0, 0.4479], ["C", 0.1667, 0.1667, 0.4479], ["C", 0.3333, 0.5, 0.4479], ["C", 0.5, 0.8333, 0.4479], ["C", 0.5, 0.3333, 0.4479], ["C", 0.6667, 0.6667, 0.4479], ["C", 0.8333, 0.0, 0.4479], ["C", 0.6667, 0.1667, 0.4479], ["C", 0.8333, 0.5, 0.4479], ["C", 0.0, 0.8333, 0.4479], ["C", 0.0, 0.3333, 0.4479], ["Si", 0.1667, 0.6667, 0.409], ["Si", 0.3333, 0.0, 0.409], ["Si", 0.1667, 0.1667, 0.409], ["Si", 0.3333, 0.5, 0.409], ["Si", 0.5, 0.8333, 0.409], ["Si", 0.5, 0.3333, 0.409], ["Si", 0.6667, 0.6667, 0.409], ["Si", 0.8333, 0.0, 0.409], ["Si", 0.6667, 0.1667, 0.409], ["Si", 0.8333, 0.5, 0.409], ["Si", 0.0, 0.8333, 0.409], ["Si", 0.0, 0.3333, 0.409], ["C", 1.0, 0.5, 0.3961], ["C", 0.1667, 0.8333, 0.3961], ["C", 0.0, 0.0, 0.3961], ["C", 0.1667, 0.3333, 0.3961], ["C", 0.3333, 0.6667, 0.3961], ["C", 0.3333, 0.1667, 0.3961], ["C", 0.5, 0.5, 0.3961], ["C", 0.6667, 0.8333, 0.3961], ["C", 0.5, 1.0, 0.3961], ["C", 0.6667, 0.3333, 0.3961], ["C", 0.8333, 0.6667, 0.3961], ["C", 0.8333, 0.1667, 0.3961], ["Si", 1.0, 0.5, 0.3571], ["Si", 0.1667, 0.8333, 0.3571], ["Si", 0.0, 0.0, 0.3571], ["Si", 0.1667, 0.3333, 0.3571], ["Si", 0.3333, 0.6667, 0.3571], ["Si", 0.3333, 0.1667, 0.3571], ["Si", 0.5, 0.5, 0.3571], ["Si", 0.6667, 0.8333, 0.3571], ["Si", 0.5, 1.0, 0.3571], ["Si", 0.6667, 0.3333, 0.3571], ["Si", 0.8333, 0.6667, 0.3571], ["Si", 0.8333, 0.1667, 0.3571], ["C", 0.1667, 0.6667, 0.3441], ["C", 0.3333, 0.0, 0.3441], ["C", 0.1667, 0.1667, 0.3441], ["C", 0.3333, 0.5, 0.3441], ["C", 0.5, 0.8333, 0.3441], ["C", 0.5, 0.3333, 0.3441], ["C", 0.6667, 0.6667, 0.3441], ["C", 0.8333, 0.0, 0.3441], ["C", 0.6667, 0.1667, 0.3441], ["C", 0.8333, 0.5, 0.3441], ["C", 0.0, 0.8333, 0.3441], ["C", 0.0, 0.3333, 0.3441], ["H", 0.1667, 0.6667, 0.3221], ["H", 0.3333, 0.0, 0.3221], ["H", 0.1667, 0.1667, 0.3221], ["H", 0.3333, 0.5, 0.3221], ["H", 0.5, 0.8333, 0.3221], ["H", 0.5, 0.3333, 0.3221], ["H", 0.6667, 0.6667, 0.3221], ["H", 0.8333, 0.0, 0.3221], ["H", 0.6667, 0.1667, 0.3221], ["H", 0.8333, 0.5, 0.3221], ["H", 0.0, 0.8333, 0.3221], ["H", 0.0, 0.3333, 0.3221], ["Si", 0.0011, 0.5007, 0.9998], ["Si", 0.1643, 0.8292, 0.9998], ["Si", 0.9968, 0.0017, 0.9996], ["Si", 0.1727, 0.3283, 0.9987], ["Si", 0.3325, 0.6622, 0.0001], ["Si", 0.3303, 0.1606, 0.0026], ["Si", 0.5019, 0.5033, 0.0025], ["Si", 0.665, 0.8396, 0.9991], ["Si", 0.4984, 0.9965, 0.0], ["Si", 0.6627, 0.3353, 0.9992], ["Si", 0.8324, 0.6712, 0.0009], ["Si", 0.8336, 0.1689, 0.9993], ["C", 0.1667, 0.6653, 0.013], ["C", 0.3316, 0.9948, 0.013], ["C", 0.1643, 0.1632, 0.0137], ["C", 0.3325, 0.4972, 0.0131], ["C", 0.4974, 0.8307, 0.0132], ["C", 0.498, 0.3324, 0.0136], ["C", 0.6675, 0.6723, 0.0133], ["C", 0.8323, 0.0011, 0.0129], ["C", 0.6643, 0.1686, 0.0121], ["C", 0.8324, 0.5007, 0.0119], ["C", 0.0008, 0.8358, 0.0124], ["C", 0.0055, 0.3352, 0.0114], ["Si", 0.1669, 0.6664, 0.0518], ["Si", 0.3329, 0.9982, 0.052], ["Si", 0.1654, 0.1661, 0.0522], ["Si", 0.3324, 0.4991, 0.052], ["Si", 0.4996, 0.8326, 0.0518], ["Si", 0.5, 0.3329, 0.0522], ["Si", 0.6671, 0.6688, 0.052], ["Si", 0.833, 0.9998, 0.0516], ["Si", 0.666, 0.1672, 0.0513], ["Si", 0.833, 0.4997, 0.0515], ["Si", 0.0003, 0.8343, 0.0517], ["Si", 0.0018, 0.3339, 0.0511], ["C", 0.1667, 0.5, 0.0647], ["C", 0.3333, 0.8333, 0.0647], ["C", 0.1667, 1.0, 0.0647], ["C", 0.3333, 0.3333, 0.0647], ["C", 0.5, 0.6667, 0.0647], ["C", 0.5, 0.1667, 0.0647], ["C", 0.6667, 0.5, 0.0647], ["C", 0.8333, 0.8333, 0.0647], ["C", 0.6667, 1.0, 0.0647], ["C", 0.8333, 0.3333, 0.0647], ["C", 0.0, 0.6667, 0.0647], ["C", 0.0, 0.1667, 0.0647], ["Si", 0.1667, 0.5, 0.1038], ["Si", 0.3333, 0.8333, 0.1038], ["Si", 0.1667, 1.0, 0.1038], ["Si", 0.3333, 0.3333, 0.1038], ["Si", 0.5, 0.6667, 0.1038], ["Si", 0.5, 0.1667, 0.1038], ["Si", 0.6667, 0.5, 0.1038], ["Si", 0.8333, 0.8333, 0.1038], ["Si", 0.6667, 1.0, 0.1038], ["Si", 0.8333, 0.3333, 0.1038], ["Si", 0.0, 0.6667, 0.1038], ["Si", 0.0, 0.1667, 0.1038], ["C", 0.1667, 0.6667, 0.1168], ["C", 0.3333, 0.0, 0.1168], ["C", 0.1667, 0.1667, 0.1168], ["C", 0.3333, 0.5, 0.1168], ["C", 0.5, 0.8333, 0.1168], ["C", 0.5, 0.3333, 0.1168], ["C", 0.6667, 0.6667, 0.1168], ["C", 0.8333, 0.0, 0.1168], ["C", 0.6667, 0.1667, 0.1168], ["C", 0.8333, 0.5, 0.1168], ["C", 0.0, 0.8333, 0.1168], ["C", 0.0, 0.3333, 0.1168], ["Si", 0.1667, 0.6667, 0.1556], ["Si", 0.3333, 0.0, 0.1556], ["Si", 0.1667, 0.1667, 0.1556], ["Si", 0.3333, 0.5, 0.1556], ["Si", 0.5, 0.8333, 0.1556], ["Si", 0.5, 0.3333, 0.1556], ["Si", 0.6667, 0.6667, 0.1556], ["Si", 0.8333, 0.0, 0.1556], ["Si", 0.6667, 0.1667, 0.1556], ["Si", 0.8333, 0.5, 0.1556], ["Si", 0.0, 0.8333, 0.1556], ["Si", 0.0, 0.3333, 0.1556], ["C", 1.0, 0.5, 0.1685], ["C", 0.1667, 0.8333, 0.1685], ["C", 0.0, 0.0, 0.1685], ["C", 0.1667, 0.3333, 0.1685], ["C", 0.3333, 0.6667, 0.1685], ["C", 0.3333, 0.1667, 0.1685], ["C", 0.5, 0.5, 0.1685], ["C", 0.6667, 0.8333, 0.1685], ["C", 0.5, 1.0, 0.1685], ["C", 0.6667, 0.3333, 0.1685], ["C", 0.8333, 0.6667, 0.1685], ["C", 0.8333, 0.1667, 0.1685], ["Si", 1.0, 0.5, 0.2075], ["Si", 0.1667, 0.8333, 0.2075], ["Si", 0.0, 0.0, 0.2075], ["Si", 0.1667, 0.3333, 0.2075], ["Si", 0.3333, 0.6667, 0.2075], ["Si", 0.3333, 0.1667, 0.2075], ["Si", 0.5, 0.5, 0.2075], ["Si", 0.6667, 0.8333, 0.2075], ["Si", 0.5, 1.0, 0.2075], ["Si", 0.6667, 0.3333, 0.2075], ["Si", 0.8333, 0.6667, 0.2075], ["Si", 0.8333, 0.1667, 0.2075], ["C", 0.1667, 0.6667, 0.2205], ["C", 0.3333, 0.0, 0.2205], ["C", 0.1667, 0.1667, 0.2205], ["C", 0.3333, 0.5, 0.2205], ["C", 0.5, 0.8333, 0.2205], ["C", 0.5, 0.3333, 0.2205], ["C", 0.6667, 0.6667, 0.2205], ["C", 0.8333, 0.0, 0.2205], ["C", 0.6667, 0.1667, 0.2205], ["C", 0.8333, 0.5, 0.2205], ["C", 0.0, 0.8333, 0.2205], ["C", 0.0, 0.3333, 0.2205], ["H", 0.1667, 0.6667, 0.2426], ["H", 0.3333, 0.0, 0.2426], ["H", 0.1667, 0.1667, 0.2426], ["H", 0.3333, 0.5, 0.2426], ["H", 0.5, 0.8333, 0.2426], ["H", 0.5, 0.3333, 0.2426], ["H", 0.6667, 0.6667, 0.2426], ["H", 0.8333, 0.0, 0.2426], ["H", 0.6667, 0.1667, 0.2426], ["H", 0.8333, 0.5, 0.2426], ["H", 0.0, 0.8333, 0.2426], ["H", 0.0, 0.3333, 0.2426], ["Si", 0.7183, 0.2367, 0.7601], ["Sr", 0.3936, 0.9698, 0.7451], ["O", 0.8974, 0.7757, 0.8514], ["O", 0.7901, 0.984, 0.6428], ["O", 0.5371, 0.4877, 0.6003], ["O", 0.9968, 0.0129, 0.9656], ["O", 0.5152, 0.5112, 0.969], ["O", 0.3048, 0.9541, 0.6401], ["O", 0.3256, 0.6411, 0.9669], ["O", 0.2048, 0.8159, 0.6855], ["O", 0.651, 0.3576, 0.9645], ["Si", 0.5833, 0.9324, 0.9453], ["O", 0.1322, 0.9258, 0.8808], ["Sr", 0.5277, 0.0122, 0.8817], ["O", 0.9502, 0.3948, 0.6738], ["O", 0.8335, 0.1733, 0.9671], ["Sr", 0.9905, 0.2159, 0.8667], ["O", 0.8272, 0.142, 0.598], ["O", 0.1455, 0.3128, 0.6691], ["O", 0.1682, 0.0976, 0.9246], ["O", 0.2049, 0.207, 0.874], ["O", 0.6586, 0.8597, 0.9654], ["Si", 0.3399, 0.7802, 0.688], ["O", 0.4933, 0.3047, 0.6432], ["O", 0.1902, 0.6545, 0.9246], ["Si", 0.3487, 0.6609, 0.7887], ["O", 0.7657, 0.5043, 0.863], ["Si", 0.0693, 0.8479, 0.8513], ["Sr", 0.8822, 0.9441, 0.6858], ["O", 0.6206, 0.6533, 0.8653], ["Sr", 0.6914, 0.9492, 0.7987], ["Sr", 0.5096, 0.8325, 0.6343], ["Si", 0.0843, 0.6002, 0.8243], ["O", 0.8665, 0.6912, 0.5967], ["O", 0.4881, 0.6447, 0.7992], ["Si", 0.9998, 0.8773, 0.7559], ["O", 0.6364, 0.1878, 0.7311], ["O", 0.1215, 0.9652, 0.8269], ["Si", 0.1483, 0.8555, 0.6578], ["Sr", 0.8499, 0.2928, 0.9279], ["O", 0.2665, 0.5449, 0.7633], ["O", 0.4938, 0.9797, 0.9667], ["O", 0.7002, 0.3107, 0.826], ["O", 0.8284, 0.6856, 0.9675], ["O", 0.4259, 0.3252, 0.9313], ["O", 0.6911, 0.5943, 0.8173], ["Si", 0.0332, 0.325, 0.6894], ["O", 0.9434, 0.9367, 0.7314], ["O", 0.9747, 0.0025, 0.5986], ["O", 0.3349, 0.6704, 0.6001], ["O", 0.2008, 0.3082, 0.9647], ["Sr", 0.4402, 0.4368, 0.8841], ["O", 0.1729, 0.3294, 0.601], ["Si", 0.3569, 0.2686, 0.8091], ["O", 0.1801, 0.8491, 0.5949], ["Sr", 0.698, 0.1957, 0.6847], ["Sr", 0.2344, 0.2056, 0.6393], ["O", 0.651, 0.3202, 0.5975], ["O", 0.5662, 0.0282, 0.8313], ["O", 0.9552, 0.9493, 0.7833], ["Sr", 0.1429, 0.4904, 0.635], ["O", 0.7619, 0.5105, 0.6349], ["O", 0.6605, 0.0546, 0.9228], ["O", 0.9964, 0.6062, 0.798], ["Si", 0.9134, 0.6085, 0.6188], ["O", 0.3208, 0.1445, 0.9693], ["O", 0.9558, 0.6517, 0.9256], ["O", 0.8971, 0.6996, 0.7588], ["O", 0.1885, 0.1931, 0.7998], ["O", 0.7984, 0.4132, 0.7642], ["O", 0.8203, 0.1706, 0.7684], ["O", 0.169, 0.9396, 0.7568], ["O", 0.0056, 0.5168, 0.9655], ["O", 0.6782, 0.5538, 0.9251], ["O", 0.1495, 0.8062, 0.9658], ["O", 0.4742, 0.9929, 0.5975], ["Si", 0.2733, 0.227, 0.9478], ["O", 0.6864, 0.8556, 0.597], ["Si", 0.2372, 0.0952, 0.8894], ["O", 0.0611, 0.5912, 0.7457], ["O", 0.3247, 0.509, 0.9168], ["Si", 0.573, 0.4359, 0.948], ["Si", 0.8038, 0.3819, 0.8526], ["O", 0.1273, 0.4178, 0.7182], ["Si", 0.5633, 0.1581, 0.8157], ["O", 0.4119, 0.1617, 0.8198], ["Si", 0.3237, 0.9848, 0.6076], ["Si", 0.7395, 0.6336, 0.8503], ["Si", 0.0822, 0.6641, 0.946], ["Si", 0.602, 0.4028, 0.6203], ["O", 0.4007, 0.1368, 0.8911], ["O", 0.232, 0.6047, 0.8145], ["O", 0.9313, 0.0697, 0.8268], ["Si", 0.1909, 0.5664, 0.7357], ["O", 0.0396, 0.7034, 0.641], ["O", 0.0809, 0.9569, 0.6612], ["O", 0.4944, 0.9276, 0.6865], ["O", 0.8811, 0.8518, 0.9226], ["O", 0.9775, 0.5199, 0.6001], ["Sr", 0.0265, 0.1838, 0.7484], ["Si", 0.8349, 0.693, 0.9344], ["Si", 0.9783, 0.0212, 0.9324], ["O", 0.9766, 0.453, 0.842], ["O", 0.4228, 0.8246, 0.7796], ["Si", 0.0434, 0.0398, 0.8106], ["O", 0.4703, 0.7977, 0.9253], ["O", 0.7862, 0.2692, 0.8762], ["Si", 0.8289, 0.0003, 0.6111], ["O", 0.3114, 0.7103, 0.7195], ["O", 0.4054, 0.4055, 0.8314], ["O", 0.3251, 0.1318, 0.5971], ["O", 0.5797, 0.1536, 0.7823], ["O", 0.95, 0.1298, 0.9154], ["Si", 0.9346, 0.5748, 0.7666], ["O", 0.126, 0.7353, 0.845], ["Si", 0.3323, 0.6396, 0.9328], ["O", 0.4666, 0.3861, 0.7857], ["O", 0.3252, 0.6694, 0.6644], ["O", 0.9146, 0.1701, 0.7028], ["Si", 0.5243, 0.5208, 0.8082]]}, "definitions": "The barrier for holes is the channel's valence edge less the insulator's, and that for electrons is the insulator's conduction edge less the channel's. By our own rule, the glass's valence edge passes over one filled level for every 20 anions, which in oxides usually puts it 0.2 to 0.7 eV under the highest, and with nitrogen can put it further. Its conduction edge passes over up to as many empty levels that are spread over fewer than ten atoms.", "run_times": ["r²SCAN and HSE06 on the channel's crystal (8 atoms): 8 s on 16 vCPUs (Intel Xeon).", "melt, quench and vibrations of the glass with PET-MAD, 6 runs (108 atoms): 1,005 to 2,732 s each on 4 vCPUs (AMD EPYC, Intel Xeon).", "r²SCAN relaxation of the glass in the DFT code, 6 runs (108 atoms): 101 to 425 s each on 16 vCPUs (AMD EPYC, Intel Xeon).", "levels of the glass in the DFT code, once with HSE06 and twice with dielectric-dependent PBE0, 6 runs (108 atoms): 180 to 678 s each on 16 vCPUs (AMD EPYC, Intel Xeon).", "melt and quench of the insulator on the channel with PET-MAD, 10 runs (288 atoms): 872 to 1,787 s each on 16 vCPUs (AMD EPYC, Intel Xeon).", "r²SCAN relaxation of the stack in the DFT code, 10 runs (384 atoms): 221 to 599 s each on 16 vCPUs (AMD EPYC, Intel Xeon)."]}